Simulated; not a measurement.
{"formula": "Cs2RbPu3F12", "space_group": "R-3m", "property": "magnetic ground state among collinear orders", "method": {"name": "r²SCAN+U (U = 1 eV on Pu)", "program": "dft", "known_error": "Our tests don't give its error for the magnetic order of a compound of Np or Pu, and it can choose the wrong order, or give one to a crystal that really has none."}, "notes": ["The moments are spins alone, and a site's is that within a sphere whose radius is about 0.4 of its atom's shortest bond.", "The values with spin–orbit coupling rest on a further run, with no atom moved and the spins started along c. All the others leave it out. A small change in an actinide's spin doesn't show that the coupling matters little.", "The moments on plutonium are the spins alone, without the orbital moment, which opposes the spin and is usually as large or larger. The real moments on plutonium, and their order, may be quite different, or they may vanish. With five 5f electrons plutonium's real moment is about 1 μB at most, and with six it is zero, so a larger spin here doesn't mean a larger real moment.", "With spin–orbit coupling a gap in r²SCAN+U is usually too narrow, so it needn't be nearer the real one than the gap without."], "caution": "Some of these results are doubtful; see the notes after them.", "values": {"magnetic_order": "ferromagnetic", "kind_of_order_is_decided_in_this_method": false, "net_moment_μB_per_formula_unit": 15.0, "magnetisation_T": 0.4, "site_moments_μB": {"Pu": 4.31}, "with_spin_orbit": {"sizes_of_spin_moments_μB": {"Pu": 4.16}, "net_spin_moment_μB_per_formula_unit": 14.57}, "without_it_on_the_same_k_points": {"sizes_of_spin_moments_μB": {"Pu": 4.31}, "net_spin_moment_μB_per_formula_unit": 15.0}, "list_of_orders": [{"order": "parallel spins", "energy_meV_per_magnetic_atom": 0}, {"order": "spins opposed in none of the Pu–Pu pairs at 4.39 Å and all at 6.98 Å", "energy_meV_per_magnetic_atom": 0.2}, {"order": "spins opposed in 1/3 of the Pu–Pu pairs at 4.39 Å and 1/6 at 6.98 Å", "energy_meV_per_magnetic_atom": 1.3}, {"order": "spins opposed in 1/3 of the Pu–Pu pairs at 4.39 Å and 1/3 at 6.98 Å", "energy_meV_per_magnetic_atom": 1.3}]}, "structure": {"cell": {"a": 8.783, "c": 19.524}, "sites": [["Cs", "6c", 0, 0, 0.3738], ["Rb", "3a", 0, 0, 0], ["Pu", "9d", 0.5, 0, 0.5], ["F", "18h", 0.1218, 0.8782, 0.1416], ["F", "18h", 0.144, 0.856, 0.7212]], "relaxed_in": "r²SCAN+U (U = 1 eV on Pu)", "starting_structure": "a calculated one from the Alexandria database"}, "ground_state": {"method": "r²SCAN+U", "program": "dft", "energy_above_hull_meV_per_atom": 134}, "notes_on_the_results": {"notes": ["By their coarse meshes of k-points, the list's energies can be several meV off.", "The magnetic order is undecided, since the lowest states are too close to rank with confidence. One of them has opposed spins and no net moment, and the values are for another. The pairs that F bridges at over 140° are Pu–F–Pu at 4.39 Å (142°).", "This is the lowest state found from six collinear starts. The list's distances and energies, per Pu, are from rougher runs with fewer k-points, on the structure relaxed from parallel spins. With the full k-points, and relaxed only where that promised a gain, the best other state lies within 0.1 meV per Pu of it. The list leaves out further states, from +2.6 up.", "An order of the f orbitals shifts atoms by up to 0.02 Å, which is averaged out in the structure that is given. Before that averaging, Pu has 6 F (2 at 2.22, 2 at 2.30 and 2 at 2.34 Å).", "The electrons with a U may settle in several states, and this is the lowest that a search found in this cell. The orbitals with a U have less symmetry than the starting structure, and the atoms were free to follow. A run that starts from free atoms' orbitals, with high parallel spins, ends instead in another insulating state. That lies 4 meV per atom above the lowest state that a search of the orbitals finds, with both on a starting guess that a learned potential had relaxed and DFT hadn't."]}}